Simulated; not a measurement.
{"formula": "Pd4S", "space_group": "P-42_1c", "property": "dilute substitutional solute", "of": {"solute": "Mn"}, "method": {"name": "r²SCAN supercell, relaxed in a fixed cell and corrected for its strain", "program": "dft", "known_error": "In pure non-magnetic metals, plain r²SCAN missed 22 measured heats of solution by 0.13 eV on average and up to 0.5, 32 changes of volume by 0.6 Å³ and up to 3.8, with transition metals' the worst, and 18 bindings with a vacancy by 0.07 eV and up to 0.2, and all three heats at saturation were 0.3 to 0.7 eV too high; no compound was checked."}, "notes": ["One atom of Mn took the place of one of Pd or S in a supercell of 80 atoms that repeats every 11.2 Å, and the atoms were relaxed in the fixed cell. Each of two unlike sites was calculated."], "structure": {"cell": {"a": 5.15, "c": 5.617}, "sites": [["Pd", "8e", 0.1488, 0.2676, 0.3421], ["S", "2a", 0, 0, 0]], "relaxed_in": "r²SCAN", "starting_structure": "a calculated one from the Materials Project"}, "values": {"replaces": "Pd", "heat_of_solution_from_its_element_eV": -0.93, "chemical_potential_of_the_replaced_atom_for_that_heat_from_its_element_eV": -0.01, "heat_of_solution_at_saturation_eV": 0.59, "change_of_volume_Å3_per_solute_atom": 1.2, "solute_moment_μB": 4.1}, "ground_state": {"method": "r²SCAN", "program": "dft", "energy_above_hull_meV_per_atom": 0, "magnetic_order": "none"}, "notes_on_the_results": {"notes": ["Its heat of solution on Pd is −0.93 eV, counted from antiferromagnetic δ-Mn (space group Im-3m, lower in r²SCAN than its usual form), so dissolving it gives off heat. That is for the growth of the host that favours the solute most, with a chemical potential, counted from the element at 0 K, of −0.01 eV for Pd, in equilibrium with solid Pd₃S from the Materials Project. The heat would be 0.30 eV on S, in the growth that favours each. So those differences needn't be site preferences. The Mn prefers the site of Pd to that of S by 1.27 eV where the host is grown poorest in Pd, and the site of Pd to that of S by 1.22 eV where it is poorest in S. At saturation the heat on Pd is 0.59 eV, with chemical potentials, counted from the elements at 0 K, of −1.52 eV for Mn and −0.01 eV for Pd, in equilibrium with solid Pd₃S from the Materials Project and solid MnPd₇ from OQMD. That heat depends on how stable solid MnPd₇ really is, for which only a predicted structure was used. The higher the heat at saturation, the less dissolves.", "With the Mn on Pd, relaxing moves the nearest atoms: 2 S by 0.14 Å outwards; 2 Pd by 0.06 Å inwards. The Mn ends 0.07 Å off the site, and as nearest neighbours has 2 S at 2.50 to 2.64 Å and 9 Pd at 2.71 to 2.97 Å. By the cell's stress and the host's bulk modulus, each atom of Mn would swell the crystal by 1.2 Å³, or 8% of a mean atom's volume. The Mn has a moment of 4.13 μB. A real solute's may fluctuate or be screened, which this calculation can't show, and its size and heat depend on it. The cell has a net moment of 4.67 μB, along the solute's.", "On S the Mn would change the volume by +3.1 Å³, has a moment of 3.87 μB, and has 8 Pd at 2.48 to 2.55 Å.", "No site between the atoms was calculated. Each cell was relaxed again after the Mn had been pushed 0.3 Å off its place, so that no symmetry could hold it. That gained no more than 0.02 eV. A lower form may still have been missed. Zero-point motion and the entropy of vibrations are left out."]}, "run_times": {"this_property": ["Choice of a supercell: 3 s on 16 vCPUs (AMD EPYC).", "r²SCAN single point (10 atoms, 1,000 k-points): 41 s on 4 vCPUs (AMD EPYC).", "r²SCAN single point, 2 runs (10 atoms, 1,000 k-points): 34 to 40 s each on 4 vCPUs (AMD EPYC).", "r²SCAN single point, 3 runs (80 atoms, spin-polarised): from 2.3 min (3×3×3 k-mesh) to 6.5 min (5×5×5 k-mesh) on 16 vCPUs (AMD EPYC), summing to 13 min.", "r²SCAN single point (80 atoms, 5×5×5 k-mesh, spin-polarised): 15 min on 32 vCPUs (Intel Xeon).", "r²SCAN relaxation in a fixed cell, 8 runs (80 atoms, 3×3×3 k-mesh): from 63 s (4 steps) to 9.6 min (spin-polarised, 6 steps) on 16 vCPUs (AMD EPYC), summing to 39 min.", "Together these used 22 vCPU-hours.", "Its runs, timed or not, include those on the perfect crystal, but not any shared ones behind its elements' energies and its competing phases."]}}